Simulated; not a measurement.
{"film": "amorphous In₂O₃", "gas": "H₂", "method": "Plane-wave PAW DFT in VASP 6.6.1, at Γ, in fixed periodic cells with one neutral molecule or atom of the gas. The learned potential PET-MAD-S 1.6, with D3, proposed the sites and paths, and chose the optimiser's steps. Any structure here was then relaxed on r²SCAN+rVV10's own forces, with a cutoff of 400 eV and VASP's standard PAW datasets for most non-metals. Those settings also gave the vibrations, and leave multiple bonds such as N₂'s about 1% too long. Energies are single points at those structures, with more accurate datasets and a cutoff of 600 eV, in r²SCAN+rVV10, rev-vdW-DF2, PBE0-D3(BJ) and r²SCAN. The last lacks long-range dispersion, and any of them may prefer another site or path than the first's. Spin is assumed to be absent. Energies have no zero-point or thermal term, unless they say so.", "cells": "The film is modelled by 6 periodic cells, with no surface, which were chosen from 8 for a low energy and a wide gap. First the learned potential PET-MAD-S 1.6 quenched them from the melt at a median of about 60 K/ps, with springs to keep hot anions from pairing. r²SCAN, in an earlier build of our DFT code, then aged each by keeping whichever of over 100 local disturbances lowered it, and r²SCAN+rVV10 relaxed it to zero stress. This case tried 5 of them, with their atoms relaxed again in VASP.", "check_against_measurements": "This case has no verdict of its own. r²SCAN+rVV10's medians, with zero-point energy, were compared with measurements by marks that were set beforehand. For He, Ne, H₂, O₂, Ar and N₂ in plain, melt-quenched amorphous SiO₂ they're 0.07 eV from silica glass's heats of solution on average, and five bind too strongly. That passes the mark of 0.1 eV, but is 64% of their mean size, so it shows little more than that they're small. SiO₂ of ordinary density that was built by bond switching does the same.", "known_errors": "These are in r²SCAN+rVV10, with percentages of the values' mean size. A case's cells scatter by 0.12 eV (33%) on average, as a standard deviation, so a median of five is itself rough. In cells of 22 films, nearly all of light elements, eight k-points, relaxing at the final settings, or single points in a second code (our DFT code) each moved the value by at most 0.006 eV (under 2%) on average, as did eight copies of the cell with one molecule, in the learned potential. A harder search from another seed found a site more than 0.05 eV lower in 1 of 30 cells, by 0.38 eV (57% of that one).", "film_alone": {"atoms_in_a_cell": {"In": 42, "O": 63}, "density_g_per_cm3": 7.03, "median_gap_at_Γ_eV": {"r²SCAN+rVV10": 1.13, "rev-vdW-DF2": 0.66, "PBE0-D3(BJ)": 2.84, "r²SCAN": 1.17}}, "definitions": "A cell's energy of solution is that of moving one molecule or atom from the vacuum to the lowest site found in that cell, and is negative where it binds. The gas has to stay whole, with no new covalent bond, though it may bind to a metal's ion, and H₂O, NH₃, HF and H₂ to any cation. The potential relaxed it from dozens of starts in each cell, and r²SCAN+rVV10 from the lowest few of those. A real film also has rare sites that cells so small lack, which could hold the first of a gas more tightly. The gas's vibrations are harmonic, with the film held. One whose force constant is negative or under 0.05 eV/Å² is listed as soft, and is raised to that wherever it's used. The film's strain energy is that of its atoms as they stand, with the gas taken away, minus the relaxed film's. Two of the film's atoms count as bonded up to 0.33 Å beyond their covalent radii's sum, but not a metal to a metal, Si or Ge, nor two cations that only share an edge. A bond is listed as broken or made only if their distance also changes by more than 0.5 Å.", "cells_with_a_value": 5, "doubts": ["Some of these results are doubtful; see the notes after them."], "free_gas_in_r²SCAN+rVV10": {"bonds_Å": [0.742], "wavenumbers_per_cm": [4400]}, "median_energy_of_solution_eV": {"r²SCAN+rVV10": 0.36, "rev-vdW-DF2": 0.47, "PBE0-D3(BJ)": 0.29, "r²SCAN": 0.48}, "methods_with_dispersion_agree": {"on_the_sign": true, "spread_eV": 0.18, "as_a_percent_of_r²SCAN+rVV10's": 50}, "r²SCAN+rVV10's_median_with_the_gas's_zero-point_energy_eV": 0.52, "by_cell": {"cell 1": {"energy_above_the_free_gas_eV": {"r²SCAN+rVV10": 0.36, "rev-vdW-DF2": 0.47, "PBE0-D3(BJ)": 0.29, "r²SCAN": 0.48}, "r²SCAN+rVV10": {"zero-point_energy_above_the_free_gas's_eV": 0.17, "gas's_wavenumbers_per_cm": [420, 440, 590, 760, 910, 3970], "gas's_bonds_Å": [0.765], "nearest_contacts_Å": "H···O 1.89, H···O 2.17, H···In 2.31, H···O 2.41, H···O 2.50, H···In 2.60", "gas's_Bader_charge": -0.02, "from_its_centre_to_the_untouched_film's_nearest_atom_Å": 2.08, "film's_largest_move_Å": "O 0.20", "film's_strain_energy_eV": 0.1, "film's_bonds_changed": "none", "gas's_atoms_from_its_centre_Å": "H 0.37 -0.04 -0.10; H -0.37 0.04 0.10", "film's_atoms_within_4_Å_of_that_centre": "O -1.97 -0.30 1.05; In -0.56 0.86 -2.04; O 1.82 -1.57 0.40; In 0.09 -2.31 1.13; O 1.38 1.30 1.75; O 1.03 -0.44 -2.38; O 0.79 2.30 -1.30; In -0.76 0.71 2.70; O -1.23 2.42 1.21; O -1.64 -0.97 -2.33; O 0.38 -1.08 2.86; In 2.33 2.06 0.11; O -2.22 1.95 -1.42; In 2.76 -1.20 -1.45; In -3.09 1.49 0.57; O -0.29 -3.41 -0.73; In -0.09 -2.40 -2.74; In -3.27 -1.29 -1.11; O 3.64 0.56 -0.63; In -0.37 3.81 -0.13; In 2.40 0.10 3.07"}}, "cell 2": {"energy_above_the_free_gas_eV": {"r²SCAN+rVV10": 0.54, "rev-vdW-DF2": 0.61, "PBE0-D3(BJ)": 0.53, "r²SCAN": 0.68}, "r²SCAN+rVV10": {"zero-point_energy_above_the_free_gas's_eV": 0.17, "gas's_wavenumbers_per_cm": [350, 530, 620, 750, 800, 4130], "gas's_bonds_Å": [0.755], "nearest_contacts_Å": "H···O 2.10, H···O 2.11, H···O 2.20, H···In 2.34, H···O 2.44, H···In 2.49", "gas's_Bader_charge": -0.02, "from_its_centre_to_the_untouched_film's_nearest_atom_Å": 2.22, "film's_largest_move_Å": "O 0.13", "film's_strain_energy_eV": 0.08, "film's_bonds_changed": "none", "gas's_atoms_from_its_centre_Å": "H -0.12 0.21 -0.28; H 0.12 -0.21 0.28", "film's_atoms_within_4_Å_of_that_centre": "O 1.16 0.80 -1.85; O 1.82 0.28 1.42; In -2.31 -0.50 0.12; O -1.58 0.65 1.79; O -1.90 0.88 -1.40; O -1.29 -1.87 -1.26; In 0.28 -1.03 -2.40; In 2.28 1.57 -0.30; O 1.54 -2.14 -1.05; O -1.60 -2.22 1.36; In 0.08 1.80 2.49; In 2.69 -1.55 0.82; In -0.38 -1.40 2.86; O 1.17 2.84 1.00; In -0.08 -3.29 -0.04; O 1.13 -2.71 1.72; O 0.42 0.18 3.87; In 0.72 2.55 -2.90; O -1.57 3.61 0.67"}}, "cell 3": {"energy_above_the_free_gas_eV": {"r²SCAN+rVV10": 0.58, "rev-vdW-DF2": 0.64, "PBE0-D3(BJ)": 0.54, "r²SCAN": 0.72}, "r²SCAN+rVV10": {"zero-point_energy_above_the_free_gas's_eV": 0.16, "gas's_wavenumbers_per_cm": [330, 470, 630, 710, 730, 4170], "gas's_bonds_Å": [0.751], "nearest_contacts_Å": "H···O 1.98, H···O 2.17, H···O 2.17, H···O 2.33, H···O 2.50, H···In 2.51", "gas's_Bader_charge": -0.02, "from_its_centre_to_the_untouched_film's_nearest_atom_Å": 2.14, "film's_largest_move_Å": "O 0.14", "film's_strain_energy_eV": 0.08, "film's_bonds_changed": "none", "gas's_atoms_from_its_centre_Å": "H 0.36 0.00 0.12; H -0.36 0.00 -0.12", "film's_atoms_within_4_Å_of_that_centre": "O -1.41 0.54 -1.70; O 1.66 -1.59 -0.58; O 1.74 1.46 -0.68; O -1.46 -1.45 1.33; O -1.13 1.60 1.65; In -0.30 -0.10 2.54; In 0.00 -2.67 0.44; O 1.14 -1.61 2.04; In 0.24 1.82 -2.24; In 0.61 2.69 0.94; O 1.57 1.22 2.17; In -2.38 1.88 -0.13; In 2.78 -0.38 1.19; O -1.58 -2.41 -1.16; O -0.73 3.09 -0.74; In 2.82 -0.22 -1.79; In -1.33 -1.21 -2.87; In -3.16 -1.51 0.04; O -3.77 0.47 0.81"}}, "cell 4": {"energy_above_the_free_gas_eV": {"r²SCAN+rVV10": -0.09, "rev-vdW-DF2": -0.02, "PBE0-D3(BJ)": -0.1, "r²SCAN": 0.05}, "r²SCAN+rVV10": {"zero-point_energy_above_the_free_gas's_eV": 0.12, "gas's_wavenumbers_per_cm": [290, 380, 430, 510, 580, 4180], "gas's_bonds_Å": [0.756], "nearest_contacts_Å": "H···O 2.37, H···O 2.48, H···O 2.54, H···O 2.59, H···O 2.62, H···In 2.75", "gas's_Bader_charge": -0.02, "from_its_centre_to_the_untouched_film's_nearest_atom_Å": 2.63, "film's_largest_move_Å": "O 0.05", "film's_strain_energy_eV": 0.01, "film's_bonds_changed": "none", "gas's_atoms_from_its_centre_Å": "H 0.15 0.03 0.35; H -0.15 -0.03 -0.35", "film's_atoms_within_4_Å_of_that_centre": "O -0.89 -1.89 -1.62; O 0.49 1.82 -1.95; O -0.13 2.41 1.35; O 2.46 1.27 0.50; In -1.46 -2.38 0.39; In -1.92 1.39 1.54; O -2.41 -0.73 1.31; O 0.63 -0.08 2.78; O 0.58 -2.76 0.66; In 1.26 2.80 -0.30; In 3.24 -0.48 -0.14; O 2.45 -0.70 -2.09; In 0.93 -2.11 2.57; In 1.14 -2.49 -2.21; In 1.99 1.55 2.52; O -2.55 0.82 -2.41; O 2.84 -1.80 1.56; In 1.42 0.62 -3.42"}}, "cell 5": {"energy_above_the_free_gas_eV": {"r²SCAN+rVV10": -0.02, "rev-vdW-DF2": 0.08, "PBE0-D3(BJ)": -0.04, "r²SCAN": 0.11}, "r²SCAN+rVV10": {"zero-point_energy_above_the_free_gas's_eV": 0.13, "gas's_wavenumbers_per_cm": [200, 410, 590, 700, 820, 3720], "gas's_bonds_Å": [0.779], "nearest_contacts_Å": "H···O 1.80, H···O 2.48, H···In 2.51, H···In 2.57, H···O 2.66, H···O 2.74", "gas's_Bader_charge": -0.02, "from_its_centre_to_the_untouched_film's_nearest_atom_Å": 2.06, "film's_largest_move_Å": "O 0.13", "film's_strain_energy_eV": 0.05, "film's_bonds_changed": "none", "gas's_atoms_from_its_centre_Å": "H -0.07 0.33 0.19; H 0.07 -0.33 -0.19", "film's_atoms_within_4_Å_of_that_centre": "O 0.64 -1.82 -1.02; In -1.37 -1.10 1.79; O 0.69 2.49 -0.78; O -2.70 -0.85 0.11; O -1.82 0.95 2.09; In -0.36 2.46 1.60; O 1.40 1.53 2.17; O 0.10 -2.53 1.73; O 2.97 -0.17 -0.83; In 2.90 0.63 1.06; In 1.92 -2.49 0.60; In -0.07 1.86 -2.66; In 1.98 -0.96 -2.44; O -2.05 1.05 -2.68; O 0.67 0.11 -3.55; In -0.73 -3.39 -1.06; O -2.10 2.98 0.13; O 2.95 -1.27 1.93; In -3.59 1.04 0.88; In -3.30 -0.72 -1.92"}}}, "notes_on_the_results": {"doubts": ["The gas broke up or bonded to the film in 204 of the learned potential's 1454 relaxations to a site, and in r²SCAN+rVV10's runs at 2 of 15 sites. Those runs are left out. Many starts force it into tight places, so that share isn't a likelihood. Such a reaction could hold it more tightly, or carry it through in another form."]}, "run_times": ["r²SCAN+rVV10 relaxation and vibrations of the free gas, in VASP (2 atoms): 198 s on 16 vCPUs (AMD EPYC).", "single points in r²SCAN+rVV10, then rev-vdW-DF2, then r²SCAN, then PBE0-D3(BJ), in VASP, 16 runs (2 to 107 atoms): 162 to 11,876 s each on 16 vCPUs (AMD EPYC, Intel Xeon).", "r²SCAN+rVV10 relaxation of the film alone, in VASP, 8 runs (105 atoms): 476 to 4,022 s each on 16 vCPUs (AMD EPYC, Intel Xeon).", "the search for sites and paths with the learned potential PET-MAD-S 1.6, 5 runs (107 atoms): 4,521 to 10,352 s each on 16 vCPUs (AMD EPYC, Intel Xeon).", "r²SCAN+rVV10 relaxation of the gas at a site, in VASP, 15 runs (107 atoms): 446 to 1,870 s each on 16 vCPUs (AMD EPYC, Intel Xeon).", "r²SCAN+rVV10 search for the saddle at a top, in VASP, 45 runs (107 atoms): 900 to 6,649 s each on 16 vCPUs (AMD EPYC, Intel Xeon).", "r²SCAN+rVV10 relaxations from both sides of the highest top, in VASP, 5 runs (107 atoms): 3,776 to 5,512 s each on 16 vCPUs (AMD EPYC, Intel Xeon).", "single points in r²SCAN+rVV10, in VASP, 10 runs (105 atoms): 752 to 6,051 s each on 16 vCPUs (AMD EPYC, Intel Xeon).", "r²SCAN+rVV10 vibrations of the gas in the held film, in VASP, 10 runs (107 atoms): 1,177 to 3,582 s each on 16 vCPUs (AMD EPYC, Intel Xeon).", "a search for the saddle at a top, in VASP, with no result as it passed its time limit: 28,804 s on 16 vCPUs (Intel Xeon).", "r²SCAN+rVV10 search for the saddle at a top, in VASP (107 atoms): 2,125 s on 32 vCPUs (AMD EPYC)."]}